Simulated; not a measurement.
{"formula": "Sr3LaMnCrO8", "space_group": "Amm2", "property": "relaxed structure and formation energy", "method": {"name": "r²SCAN+U (U = 1.7 eV on Mn and 1 eV on Cr)", "program": "dft", "known_error": "On oxides and halides with a U in our tests, it missed measured formation enthalpies by 0.03 eV per atom and volumes by 1% on average. Its competing phases and elements may have used any of our builds. Put on one zero, their energies agreed within 0.13 meV per atom in nine of ten, but about one magnetic run in fifty ended in another state."}, "notes": ["A learned potential took the relaxation's first steps, and DFT finished it. No distortion of lower symmetry was looked for, except any that an order of spins or orbitals brings, so the crystal may be unstable against one.", "The hull is built from a list of measured and predicted phases of these elements, in the same method. Most of those were relaxed by a learned potential and then loosely by DFT, which in a few left the potential's cell as it was.", "The energies of the metals with a U, and of O₂, F₂ and Cl₂, each have a shift that is fitted to measured formation enthalpies.", "A label such as Sr1 counts that element's sites, in the structure's order.", "The formation energy is relative to fcc Sr (ferromagnetic in r²SCAN, unlike the real metal; the moments lower that metal by about 8 meV per Sr atom), double hcp La, Mn's fitted energy, Cr's fitted energy and O₂'s fitted energy.", "Our list of phases has no other structure of this formula, so none was compared.", "The relaxed crystal is itself among the listed phases, one from the Materials Project.", "In our tests on oxides, the gap in r²SCAN with a U missed measured ones by 0.5 eV on average, and was about as often too wide as too narrow.", "r²SCAN+U can choose the wrong magnetic order, or give one to a crystal that really has none."], "structure": {"cell": {"a": 5.405, "b": 5.415, "c": 12.484}, "sites": [["Sr", "2a", 0, 0, 0], ["Sr", "2a", 0, 0, 0.2856], ["Sr", "2b", 0.5, 0, 0.4975], ["La", "2b", 0.5, 0, 0.7831], ["Mn", "2a", 0, 0, 0.6396], ["Cr", "2b", 0.5, 0, 0.1398], ["O", "2a", 0, 0, 0.4859], ["O", "2a", 0, 0, 0.8005], ["O", "2b", 0.5, 0, 0.3014], ["O", "2b", 0.5, 0, 0.9735], ["O", "8f", 0.2476, 0.2423, 0.6437]], "relaxed_in": "r²SCAN+U (U = 1.7 eV on Mn and 1 eV on Cr)", "before_relaxation": {"source": "a calculated one from the Materials Project", "space_group": "Amm2", "cell": {"a": 5.481, "b": 5.494, "c": 12.563}, "sites": [["Sr", "2a", 0, 0, 0], ["Sr", "2a", 0, 0, 0.2863], ["Sr", "2b", 0.5, 0, 0.4975], ["La", "2b", 0.5, 0, 0.7832], ["Mn", "2a", 0, 0, 0.6404], ["Cr", "2b", 0.5, 0, 0.1402], ["O", "2a", 0, 0, 0.4857], ["O", "2a", 0, 0, 0.8023], ["O", "2b", 0.5, 0, 0.3031], ["O", "2b", 0.5, 0, 0.9717], ["O", "8f", 0.2481, 0.2415, 0.6447]]}}, "values": {"formation_energy_eV_per_atom": -2.972, "energy_above_hull_meV_per_atom": 0, "band_gap_eV": 1.32, "gap_is_direct": false, "least_direct_gap_eV": 2.17, "density_g_per_cm3": 5.79, "volume_Å3_per_atom": 13.05, "magnetic_order": "ferrimagnetic", "kind_of_order_is_decided_in_this_method": true, "net_moment_μB_per_formula_unit": 0.0, "dimensions_of_bonding": 3, "is_polar": true, "nearest_neighbours_Å": {"Mn–O": 1.88, "Cr–O": 1.95, "La–O": 2.38, "Sr–O": 2.45}, "neighbours": {"Sr1, Sr2 and Sr3": "9 O at 2.45 to 2.72 Å", "La": "9 O at 2.38 to 2.72 Å", "Mn": "6 O (4 at 1.88, 1 at 1.92 and 1 at 2.01 Å) [MnO₆ octahedron]", "Cr": "6 O (4 at 1.95, 1 at 2.02 and 1 at 2.08 Å) [CrO₆ octahedron]", "O1": "1 Mn at 1.92 Å and 5 Sr (1 at 2.50 and 4 at 2.71 Å)", "O2": "1 Mn at 2.01 Å, 3 Sr (1 at 2.49 and 2 at 2.71 Å) and 2 La at 2.71 Å", "O3": "1 Cr at 2.02 Å, 3 Sr (1 at 2.45 and 2 at 2.71 Å) and 2 La at 2.72 Å", "O4": "1 Cr at 2.08 Å, 1 La at 2.38 Å and 4 Sr at 2.72 Å", "O5": "1 Mn at 1.88 Å, 1 Cr at 1.95 Å (Mn–O–Cr 177°), 1 La at 2.57 Å and 3 Sr (1 at 2.62, 1 at 2.63 and 1 at 2.64 Å)"}, "shortest_distances_of_other_pairs_Å": {"Sr–Cr": 3.22, "Sr–Mn": 3.22, "La–Mn": 3.24, "La–Cr": 3.25, "Sr–Sr": 3.57, "Sr–La": 3.57, "Mn–Cr": 3.83}, "lowest_mixture_of_other_formulas": [{"formula": "Sr2MnO4", "space_group": "I4/mmm", "share_of_atoms": 0.5, "formation_energy_eV_per_atom": -2.74, "structure_is_from": "the Materials Project"}, {"formula": "SrLaCrO4", "space_group": "C2/m", "share_of_atoms": 0.5, "formation_energy_eV_per_atom": -3.182, "structure_is_from": "our own calculations"}], "energy_above_that_mixture_meV_per_atom": -11}, "notes_on_the_results": {"notes": ["Through its 9 O, Sr1 shares faces with 5 Sr, 2 Mn and 2 Cr, edges with 2 Sr and 2 La, and corners with 4 Sr, 4 La and 1 Mn. Through its 9 O, Sr2 shares faces with 1 Sr, 4 La, 2 Mn and 2 Cr, edges with 4 Sr, and corners with 8 Sr and 1 Mn. Through its 9 O, Sr3 shares faces with 4 Sr, 1 La, 2 Mn and 2 Cr, edges with 2 Sr and 2 La, and corners with 8 Sr and 1 Cr. Through its 9 O, La shares faces with 5 Sr, 2 Mn and 2 Cr, edges with 4 Sr, and corners with 4 Sr, 4 La and 1 Cr. Through its 6 O, Mn shares faces with 6 Sr and 2 La, and corners with 2 Sr and 4 Cr. Through its 6 O, Cr shares faces with 6 Sr and 2 La, and corners with 1 Sr, 1 La and 4 Mn.", "Occupations of the d shells' natural orbitals, out of 1 for each spin, with U = 1 eV on Cr and 1.7 eV on Mn: Mn, majority 0.99 × 3, 0.49, 0.44 and minority 0.33, 0.31, 0.17, 0.16, 0.15; Cr, majority 0.98 × 3, 0.32, 0.29 and minority 0.24, 0.23, 0.12 × 2, 0.11.", "The band gap runs from the top of the valence bands at the zone-boundary point k = (0.5, 0.5, 0.5) in the spin of the negative moments to the bottom of the conduction bands at the zone-boundary point k = (0, 0, 1) in the other. The least direct gap within one spin lies at the zone-boundary point k = (0, 0, 1). Here k is in the reciprocal axes of the conventional cell."]}, "run_times": {"relaxation_and_ground_state": ["r²SCAN+U single point, 7 runs (14 atoms): from 20 s (144 k-points, spin-polarised, light settings) to 46 s (120 k-points, spin-polarised, light settings) on 4 vCPUs, summing to 3.0 min.", "r²SCAN+U single point, 11 runs (spin-polarised): from 14 s (14 atoms, 200 k-points) to 34 s (28 atoms, 100 k-points) on 16 vCPUs (AMD EPYC), summing to 4.1 min.", "r²SCAN+U relaxation, 3 runs (spin-polarised, 6 steps): from 16 s (14 atoms, 75 k-points) to 32 s (28 atoms, 36 k-points) on 16 vCPUs (AMD EPYC), summing to 67 s.", "r²SCAN+U single point with band energies, 2 runs (14 atoms, 200 k-points, spin-polarised): 14 s (bands at 9 k-points) and 28 s (bands at 64 k-points) on 16 vCPUs (AMD EPYC).", "Together these used 1.8 vCPU-hours."]}}